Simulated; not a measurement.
{"formula": "RbLiTcBr6", "space_group": "P-31c", "property": "band gap", "method": {"name": "HSE06, without phonons or spin–orbit coupling", "program": "dft", "known_error": "In our one test on a magnet of a 4d or 5d metal HSE06's gap was about 2 eV wider than the measured one, and in 44 magnetic insulators of 3d metals it missed by 0.7 eV on average."}, "notes": ["Whether the gap is direct is judged in the zone of the magnetic cell, which is twice as large as the crystal's primitive cell and folds its bands.", "Excitations within a partly filled d shell can absorb light far below this gap.", "The remaining notes are on the crystal's structure and ground state.", "r²SCAN+rVV10 can choose the wrong magnetic order, or give one to a crystal that really has none."], "values": {"band_gap_eV": 2.87, "gap_type": "direct", "least_direct_gap_eV": 2.87}, "structure": {"cell": {"a": 6.733, "c": 15.089}, "sites": [["Rb", "2b", 0, 0, 0], ["Li", "2c", "1/3", "2/3", 0.25], ["Tc", "2d", "2/3", "1/3", 0.25], ["Br", "12i", 0.0184, 0.3729, 0.6531]], "relaxed_in": "r²SCAN+rVV10", "starting_structure": "a calculated one from the Alexandria database"}, "ground_state": {"method": "r²SCAN+rVV10", "program": "dft", "energy_above_hull_meV_per_atom": 70, "band_gap_eV": 1.92, "magnetic_order": "antiferromagnetic"}, "run_times": {"this_property": ["HSE06 single point with band energies (36 atoms, 4 k-points, bands at 6 k-points, spin-polarised): 82 s on 32 vCPUs (Intel Xeon)."]}}